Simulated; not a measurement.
{"formula": "CdGa4P4S", "space_group": "R3m", "property": "dielectric response", "method": {"name": "r²SCAN perturbation theory, at 0 K", "program": "dft", "known_error": "In our tests against measurements, in r²SCAN, electronic permittivities of main-group and closed-shell compounds were typically 4% too high (65 crystals), and static ones under 20 were 4% off (85, mostly measured at room temperature)."}, "notes": ["The indices and the reflectance, at normal incidence, hold well below the gap and above the vibrations, and the polarisability is by Clausius and Mossotti's relation. A single permittivity is a mean over directions, and the single index and the reflectance follow from the mean electronic permittivity. The principal indices are listed lowest first, and the birefringence is their spread.", "Tensors have x along a and y in the plane of a and b, and a Born tensor is that of the atom at its site's listed position, with a row for each direction of the field. An element's sites are numbered in the structure's order.", "The listed frequencies are harmonic, at Γ and transverse, with each degenerate set given once. Stability away from Γ wasn't calculated.", "The static permittivity is for a cell that keeps its shape, so it leaves out any part from a piezoelectric strain.", "The remaining notes are on the crystal's structure and ground state.", "The gap in r²SCAN is typically 20 to 30% too narrow, by our tests."], "caution": "Some of these results are doubtful; see the notes after them.", "structure": {"cell": {"a": 3.885, "c": 48.454}, "sites": [["Cd", "3a", 0, 0, 0], ["Ga", "3a", 0, 0, 0.1969], ["Ga", "3a", 0, 0, 0.4007], ["Ga", "3a", 0, 0, 0.5947], ["Ga", "3a", 0, 0, 0.7988], ["P", "3a", 0, 0, 0.0516], ["P", "3a", 0, 0, 0.2459], ["P", "3a", 0, 0, 0.4497], ["P", "3a", 0, 0, 0.8478], ["S", "3a", 0, 0, 0.6421]], "relaxed_in": "r²SCAN", "starting_structure": "a calculated one, made by putting other elements into a structure from the Materials Project or the Crystallography Open Database and relaxing it with the learned potential PET-OMat"}, "values": {"static_permittivity": 11.1, "electronic_permittivity": 8.62, "ionic_permittivity": 2.51, "refractive_index": 2.94, "principal_refractive_indices": [2.934, 2.938, 2.938], "birefringence": 0.004, "reflectance_below_the_gap": 0.242, "electronic_polarisability_Å3_per_formula_unit": 36.2, "static_permittivity_tensor": [[11.1, 0, 0], [0, 11.1, 0], [0, 0, 11.2]], "electronic_permittivity_tensor": [[8.63, 0, 0], [0, 8.63, 0], [0, 0, 8.61]], "born_charges_e": [{"site": "Cd", "mean": 2.12, "tensor": [[1.91, 0, 0], [0, 1.91, 0], [0, 0, 2.53]]}, {"site": "Ga1", "mean": 2.11, "tensor": [[2.16, 0, 0], [0, 2.16, 0], [0, 0, 2.01]]}, {"site": "Ga2", "mean": 2.11, "tensor": [[2.21, 0, 0], [0, 2.21, 0], [0, 0, 1.92]]}, {"site": "Ga3", "mean": 2.49, "tensor": [[2.34, 0, 0], [0, 2.34, 0], [0, 0, 2.8]]}, {"site": "Ga4", "mean": 2.12, "tensor": [[2.17, 0, 0], [0, 2.17, 0], [0, 0, 2.01]]}, {"site": "P1", "mean": -2.07, "tensor": [[-2.27, 0, 0], [0, -2.27, 0], [0, 0, -1.67]]}, {"site": "P2", "mean": -2.16, "tensor": [[-2.26, 0, 0], [0, -2.26, 0], [0, 0, -1.96]]}, {"site": "P3", "mean": -2.11, "tensor": [[-2.17, 0, 0], [0, -2.17, 0], [0, 0, -1.99]]}, {"site": "P4", "mean": -2.11, "tensor": [[-2.16, 0, 0], [0, -2.16, 0], [0, 0, -2.0]]}, {"site": "S", "mean": -2.51, "tensor": [[-1.94, 0, 0], [0, -1.94, 0], [0, 0, -3.64]]}], "infrared_active_frequencies_cm-1": [44, 54, 71, 82, 119, 127, 195, 214, 234, 337, 345, 354, 355, 358, 360, 367, 377, 384], "permittivity_that_each_adds": [0.06, 0.01, 0.0, 0.0, 0.01, 0.01, 0.03, 0.0, 0.44, 0.71, 0.31, 0.04, 0.36, 0.09, 0.42, 0.0, 0.0, 0.0], "other_optical_frequencies_cm-1": [], "highest_polar_longitudinal_frequency_cm-1": 390}, "ground_state": {"method": "r²SCAN", "program": "dft", "energy_above_hull_meV_per_atom": 21, "magnetic_order": "none"}, "notes_on_the_results": {"notes": ["The k-mesh may be coarse for the vibrations. It wasn't refined further, since a small error in their forces would change the static permittivity by under 4%.", "Of the 2.51 that the ions add to the mean permittivity, 0.71 comes from the vibration at 337 cm⁻¹ (kinetic energy 52% P, 23% Ga and 21% S), 0.44 from that at 234 cm⁻¹ (83% S and 16% Cd) and 0.42 from that at 360 cm⁻¹ (72% P and 28% Ga). The polar vibrations' mean frequency, weighted by what each adds and taken over inverse squares, is 311 cm⁻¹. That leaves out those under 195 cm⁻¹, which together add only 0.10.", "The lowest optical vibration's kinetic energy is 57% Cd, 23% Ga and 10% S, and the highest one's 42% P, 33% S and 25% Ga."]}, "run_times": {"this_property": ["r²SCAN DFPT Γ-point phonons, permittivity and Born charges with their ground state (10 atoms, 100 k-points, 675-point k-mesh for the density and further k-points of its own for the field's response): 76 s on 16 vCPUs (Intel Xeon)."]}}